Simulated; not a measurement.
{"material": "amorphous SiO₂/largely crystalline HfO₂ with an oxide layer of 75% Zr and 25% Ge", "family": "dipole layers between amorphous silica and largely crystalline hafnia", "design": {"dopant": "Zr", "codopant": "Ge", "share": 25}, "added_cations_1e14_per_cm2": {"Ge": 1.81, "Zr": 5.44}, "method": "Learned potentials made this structure. NEP89 quenched the two films, and PET-MAD relaxed them, and then, with every mass set to 25 u, melted the middle of the stack at 5000 K, held it at 3200 K for 4.5 ps, cooled it to 1400 K in 9 ps and then to 100 K, and relaxed it. r²SCAN at 500 eV (PAW, Γ point, dipole correction) then relaxed it for up to 12 steps, towards 0.12 eV/Å. Atoms tagged 0 stayed where the potentials put them, and those tagged 2 moved as one body. The undoped stacks' and crystalline oxides' values were calculated beforehand in the DFT code, with the same PAW files. A threshold shift is the vacuum step of a blank, which is the same stack with a layer of HfO₂, less this stack's.", "check_against_measurements": "This method missed its check: for six elements, differences between mean shifts were 0.32 V off, where 0.25 was allowed and predicting no change gives 0.44. That supports a large change's direction, and not its size. The other quantities are unchecked. No measured shift was compared for Ge. No measured shift was compared for Zr.", "limits": "There is no silicon channel, gate metal or fixed charge, and the layer was put at the interface by hand. The potentials have no explicit long-range electrostatics. PET-MAD's energies favour large dipoles more than r²SCAN's do, so it probably exaggerates differences between layers. The slab's free faces can set its gap. The melt's height is fixed by an assumed volume for each oxide, which the added thickness mostly repeats.", "note": "This is one small glass. Its step scatters from glass to glass by 0.6 to 1.2 V, depending on the layer, so only the mean of many is a prediction. A state's shares are as the DFT code divides it among the atoms, and another division would give other shares.", "zero_of_the_shifts": "The blank only adds HfO₂ to HfO₂, which should shift nothing, yet its vacuum step lies 0.26 ± 0.05 V from that of the stack with no layer, for an unknown cause. So the zero of these shifts is unsure by about that much, and those from the blank were mostly more negative than the measured ones. This layer's mean shift is negative from the blank and positive from the stack with no layer, so the calculation doesn't show which way it moves a threshold.", "threshold_shift_of_all_cells_V": {"mean": -0.097, "standard_error": 0.07, "cells": 127, "mean_from_the_stack_with_no_layer": 0.168}, "r2SCAN": {"vacuum_step_hafnia_less_silica_eV": -0.972, "slab_gap_eV": 4.474, "highest_filled_state_shares": {"O": 0.95, "Si": 0.0, "Hf": 0.05, "Zr": 0.0, "Ge": 0.0}, "lowest_empty_state_shares": {"O": 0.43, "Si": 0.01, "Hf": 0.18, "Zr": 0.33, "Ge": 0.05}, "threshold_shift_V": -0.868, "largest_force_left_eV_per_angstrom": 0.074, "dopants": {"Ge": {"effective_coordination_number": 3.96, "oxygen_bond_angstrom": 1.759, "share_of_its_oxygens_on_Si": 0.12, "share_of_its_oxygens_on_Hf": 0.12}, "Zr": {"effective_coordination_number": 5.35, "oxygen_bond_angstrom": 2.075, "share_of_its_oxygens_on_Si": 0.31, "share_of_its_oxygens_on_Hf": 0.59}}, "Si_O_Si_bridges": 43, "oxygens_on_one_Si": 10, "O_O_bonds": 0}, "structure_from_the_learned_potentials": {"cell_angstrom": [10.5, 10.5, 29.0], "elements": "O Si O Si O O Si Si O Si O Si O O O O Si O O O O Si Si O O O Si O O O O O Si O O O O Si O O O O Si O O Si Si Si O O O Si O O Si O O O O O O Si Si O O O O O Si Si Si Si O Hf O O Hf O O O Hf Hf O O O Hf O Hf O Hf O O Hf O O O O Hf O O O O O Hf Hf O O Hf Hf O O Hf Hf O Hf O O Hf O O O O O O O O Hf O Hf O Hf O O O O O O Hf O O O Hf Hf Hf O O O O Zr O O O O O O O O O Zr O Ge O Zr Ge Zr Zr Zr O", "tags": "001110000111110001010111100110010101011101101011111100110110000000000011112222222112121111212222121111112121222222222121111222211122121211112111111111111111111111111111", "positions_angstrom": [[10.264, 2.8, 5.316], [2.263, 7.018, 6.86], [3.893, 5.844, 12.663], [6.494, 2.482, 15.765], [4.251, 8.441, 13.036], [3.798, 2.827, 8.105], [10.419, 5.594, 7.356], [8.931, 3.667, 5.824], [3.517, 6.931, 5.857], [3.58, 7.081, 13.681], [4.67, 1.437, 9.951], [3.62, 2.607, 9.718], [8.882, 6.295, 10.38], [3.658, 7.964, 10.61], [2.628, 7.058, 8.441], [5.298, 7.05, 7.681], [6.586, 6.3, 8.273], [6.759, 5.653, 17.843], [7.691, 7.498, 8.338], [1.109, 8.124, 10.32], [1.378, 5.684, 6.677], [9.901, 1.305, 13.339], [4.096, 9.186, 11.562], [7.638, 3.86, 11.138], [9.31, 2.412, 9.805], [4.754, 1.205, 6.164], [3.985, 2.627, 6.501], [5.462, 9.719, 10.848], [0.967, 1.49, 12.728], [5.816, 10.239, 8.134], [1.142, 0.468, 5.946], [2.619, 1.864, 15.308], [9.658, 3.0, 8.386], [2.943, 10.349, 11.642], [2.437, 2.69, 5.952], [5.77, 8.115, 18.522], [10.167, 6.987, 8.132], [7.562, 5.502, 10.978], [3.909, 3.916, 10.653], [4.311, 9.801, 16.203], [7.506, 3.908, 5.038], [0.439, 0.103, 10.79], [5.822, 0.353, 9.72], [3.308, 9.922, 7.256], [8.783, 1.737, 12.258], [5.055, 7.336, 6.094], [0.366, 9.421, 9.717], [9.033, 7.413, 9.205], [6.428, 5.756, 9.813], [7.139, 1.189, 10.221], [9.324, 8.942, 9.641], [3.029, 4.829, 11.704], [1.452, 8.335, 6.352], [1.031, 9.946, 8.352], [2.384, 7.197, 10.013], [2.202, 2.026, 10.317], [5.306, 8.948, 5.87], [2.131, 5.78, 10.739], [4.279, 6.778, 15.147], [5.923, 6.235, 5.228], [10.247, 4.506, 8.538], [1.723, 9.815, 6.931], [6.281, 4.722, 5.8], [6.855, 5.044, 7.289], [4.933, 3.802, 5.872], [8.547, 2.899, 7.207], [9.44, 5.187, 6.134], [0.447, 2.175, 7.801], [0.943, 2.064, 6.231], [4.836, 10.209, 6.828], [1.722, 0.887, 11.368], [8.128, 2.304, 10.889], [4.231, 5.628, 20.192], [8.885, 0.702, 16.147], [0.656, 6.343, 23.898], [0.651, 8.785, 23.96], [9.406, 2.397, 23.537], [2.402, 6.392, 21.94], [4.152, 6.342, 23.897], [2.403, 1.144, 21.956], [2.402, 7.638, 23.529], [4.09, 3.244, 17.8], [7.117, 9.016, 13.278], [9.402, 9.117, 22.147], [4.709, 0.454, 13.925], [5.905, 2.397, 23.537], [0.712, 2.486, 20.264], [5.95, 1.552, 19.89], [10.043, 2.363, 14.605], [2.388, 6.524, 19.774], [5.9, 6.396, 21.939], [0.543, 10.414, 20.166], [0.655, 4.979, 22.422], [2.403, 3.862, 22.14], [7.654, 8.785, 23.962], [0.653, 3.541, 23.956], [7.649, 7.732, 20.12], [9.403, 7.64, 23.53], [7.684, 10.478, 20.322], [5.916, 0.216, 18.424], [9.528, 5.224, 18.383], [1.977, 5.371, 18.184], [7.785, 2.509, 20.057], [9.439, 6.7, 19.765], [4.153, 10.231, 22.438], [7.531, 9.758, 16.407], [9.406, 6.392, 21.943], [0.672, 3.905, 18.789], [7.654, 10.233, 22.44], [5.905, 3.867, 22.142], [7.654, 1.099, 23.915], [2.404, 2.394, 23.538], [0.653, 10.231, 22.438], [9.407, 3.863, 22.138], [7.656, 4.979, 22.419], [0.656, 1.098, 23.914], [4.151, 8.783, 23.958], [9.469, 1.352, 19.879], [4.154, 1.097, 23.913], [7.72, 2.421, 16.856], [5.911, 3.303, 18.678], [0.691, 5.248, 20.355], [7.664, 5.186, 20.256], [5.904, 9.121, 22.15], [7.657, 3.542, 23.952], [5.904, 1.148, 21.956], [5.902, 7.639, 23.529], [0.071, 10.074, 16.346], [7.529, 9.26, 18.666], [6.474, 4.002, 15.183], [4.153, 4.978, 22.421], [2.402, 9.117, 22.147], [9.214, 8.124, 18.26], [9.404, 1.144, 21.957], [7.003, 7.12, 15.08], [7.651, 6.344, 23.893], [9.187, 0.166, 18.23], [2.319, 1.21, 19.792], [0.748, 7.753, 19.7], [4.027, 10.286, 20.247], [4.152, 3.54, 23.954], [6.097, 6.432, 19.715], [0.452, 9.253, 18.222], [4.192, 9.463, 18.3], [4.036, 2.315, 19.762], [9.572, 7.585, 13.91], [2.301, 10.331, 18.239], [2.048, 7.178, 14.23], [6.175, 9.869, 14.764], [2.168, 2.628, 18.141], [7.092, 1.261, 14.826], [4.2, 5.033, 16.944], [1.088, 7.82, 16.648], [7.322, 6.199, 12.43], [9.659, 2.7, 18.278], [1.594, 4.705, 15.612], [3.21, 7.668, 18.323], [2.044, 9.862, 14.358], [7.903, 3.876, 18.507], [2.17, 3.92, 12.718], [7.88, 7.456, 13.578], [9.581, 10.429, 14.114], [2.482, 6.327, 16.374], [3.349, 0.295, 15.006], [1.474, 3.169, 14.423], [5.947, 5.721, 16.002], [0.519, 8.709, 14.835], [5.028, 2.187, 16.392]]}, "structure_after_r2SCAN": {"cell_angstrom": [10.5, 10.5, 29.0], "elements": "O Si O Si O O Si Si O Si O Si O O O O Si O O O O Si Si O O O Si O O O O O Si O O O O Si O O O O Si O O Si Si Si O O O Si O O Si O O O O O O Si Si O O O O O Si Si Si Si O Hf O O Hf O O O Hf Hf O O O Hf O Hf O Hf O O Hf O O O O Hf O O O O O Hf Hf O O Hf Hf O O Hf Hf O Hf O O Hf O O O O O O O O Hf O Hf O Hf O O O O O O Hf O O O Hf Hf Hf O O O O Zr O O O O O O O O O Zr O Ge O Zr Ge Zr Zr Zr O", "tags": "001110000111110001010111100110010101011101101011111100110110000000000011112222222112121111212222121111112121222222222121111222211122121211112111111111111111111111111111", "positions_angstrom": [[10.264, 2.8, 5.316], [2.263, 7.018, 6.86], [4.15, 5.813, 12.482], [6.71, 2.407, 15.448], [4.452, 8.421, 12.916], [3.798, 2.827, 8.105], [10.419, 5.594, 7.356], [8.931, 3.667, 5.824], [3.517, 6.931, 5.857], [3.818, 7.032, 13.506], [4.765, 1.457, 9.947], [3.692, 2.596, 9.695], [8.891, 6.257, 10.34], [3.697, 7.975, 10.553], [2.628, 7.058, 8.441], [5.298, 7.05, 7.681], [6.586, 6.3, 8.273], [7.088, 5.462, 17.502], [7.691, 7.498, 8.338], [1.126, 8.109, 10.329], [1.378, 5.684, 6.677], [10.032, 1.241, 13.208], [4.194, 9.192, 11.481], [7.646, 3.813, 11.057], [9.373, 2.388, 9.798], [4.754, 1.205, 6.164], [3.985, 2.627, 6.501], [5.555, 9.695, 10.774], [1.083, 1.517, 12.618], [5.816, 10.239, 8.134], [1.142, 0.468, 5.946], [2.821, 1.752, 15.065], [9.658, 3.0, 8.386], [3.03, 10.341, 11.529], [2.437, 2.69, 5.952], [6.031, 7.905, 18.17], [10.167, 6.987, 8.132], [7.58, 5.449, 10.934], [4.006, 3.92, 10.568], [4.564, 9.699, 15.896], [7.506, 3.908, 5.038], [0.49, 0.093, 10.768], [5.89, 0.356, 9.692], [3.308, 9.922, 7.256], [8.881, 1.759, 12.216], [5.055, 7.336, 6.094], [0.377, 9.398, 9.714], [9.032, 7.405, 9.2], [6.429, 5.746, 9.802], [7.226, 1.148, 10.184], [9.337, 8.924, 9.654], [3.165, 4.828, 11.631], [1.452, 8.335, 6.352], [1.031, 9.946, 8.352], [2.411, 7.198, 10.011], [2.269, 2.013, 10.242], [5.306, 8.948, 5.87], [2.197, 5.782, 10.739], [4.525, 6.724, 14.948], [5.923, 6.235, 5.228], [10.247, 4.506, 8.538], [1.723, 9.815, 6.931], [6.281, 4.722, 5.8], [6.855, 5.044, 7.289], [4.933, 3.802, 5.872], [8.547, 2.899, 7.207], [9.44, 5.187, 6.134], [0.447, 2.175, 7.801], [0.943, 2.064, 6.231], [4.836, 10.209, 6.828], [1.806, 0.87, 11.277], [8.181, 2.277, 10.862], [4.529, 5.415, 19.834], [9.168, 0.638, 15.936], [0.957, 6.128, 23.541], [0.952, 8.57, 23.603], [9.706, 2.182, 23.18], [2.702, 6.178, 21.582], [4.452, 6.127, 23.539], [2.704, 0.93, 21.598], [2.703, 7.424, 23.171], [4.376, 3.186, 17.575], [7.351, 8.953, 12.999], [9.703, 8.902, 21.789], [4.938, 0.411, 13.652], [6.206, 2.182, 23.18], [0.994, 2.3, 19.894], [6.258, 1.381, 19.553], [10.187, 2.214, 14.545], [2.673, 6.325, 19.466], [6.2, 6.182, 21.582], [0.837, 10.22, 19.831], [0.956, 4.765, 22.064], [2.704, 3.648, 21.783], [7.954, 8.57, 23.604], [0.954, 3.327, 23.599], [7.925, 7.534, 19.766], [9.703, 7.426, 23.173], [7.957, 10.289, 19.979], [6.178, 0.041, 18.097], [9.845, 5.021, 18.034], [2.376, 5.119, 17.916], [8.113, 2.327, 19.693], [9.72, 6.499, 19.417], [4.454, 10.017, 22.08], [7.788, 9.681, 16.12], [9.706, 6.178, 21.586], [0.976, 3.694, 18.408], [7.955, 10.018, 22.083], [6.205, 3.653, 21.785], [7.955, 0.885, 23.557], [2.704, 2.18, 23.181], [0.954, 10.017, 22.081], [9.708, 3.648, 21.781], [7.957, 4.764, 22.062], [0.957, 0.883, 23.557], [4.452, 8.568, 23.601], [9.769, 1.167, 19.541], [4.455, 0.882, 23.556], [7.917, 2.338, 16.56], [6.194, 3.186, 18.44], [0.991, 5.038, 19.996], [7.981, 5.002, 19.907], [6.205, 8.906, 21.793], [7.957, 3.327, 23.595], [6.204, 0.934, 21.598], [6.203, 7.424, 23.171], [0.348, 9.961, 16.078], [7.794, 9.068, 18.323], [6.72, 3.914, 14.834], [4.454, 4.764, 22.064], [2.703, 8.903, 21.79], [9.487, 7.932, 17.927], [9.705, 0.929, 21.6], [7.224, 7.173, 14.922], [7.952, 6.13, 23.535], [9.439, -0.037, 17.942], [2.623, 1.013, 19.441], [1.029, 7.543, 19.356], [4.297, 10.058, 19.899], [4.453, 3.325, 23.597], [6.394, 6.224, 19.361], [0.719, 9.073, 17.919], [4.473, 9.277, 17.965], [4.333, 2.116, 19.479], [9.795, 7.473, 13.652], [2.584, 10.129, 17.906], [2.277, 7.059, 14.009], [6.42, 9.798, 14.504], [2.492, 2.421, 17.818], [7.315, 1.175, 14.544], [4.517, 4.927, 16.619], [1.32, 7.675, 16.372], [7.4, 6.099, 12.405], [9.979, 2.454, 17.838], [1.728, 4.585, 15.506], [3.467, 7.464, 17.967], [2.272, 9.762, 14.098], [8.211, 3.7, 18.157], [2.348, 3.917, 12.665], [8.092, 7.415, 13.4], [9.776, 10.314, 13.883], [2.758, 6.215, 16.156], [3.582, 0.208, 14.731], [1.626, 3.075, 14.307], [6.229, 5.628, 15.692], [0.753, 8.599, 14.583], [5.26, 2.138, 16.125]]}, "run_times": ["melt and quench of 2 cells with the learned potential PET-MAD, 64 runs (168 atoms): 2,061 to 4,903 s each on 4 vCPUs (AMD EPYC, Intel Xeon).", "r²SCAN relaxation, 128 runs (168 atoms): 101 to 600 s each on 16 vCPUs (AMD EPYC, Intel Xeon).", "HSE06 single point, 4 runs (168 atoms): 434 to 776 s each on 16 vCPUs (AMD EPYC, Intel Xeon)."]}